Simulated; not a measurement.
{"formula": "PrBS3", "space_group": "Pna2_1", "property": "Pockels effect", "method": {"name": "r²SCAN perturbation theory for χ⁽²⁾, the Raman tensors, the Born charges and the vibrations at Γ, in a clamped cell at 0 K and at low optical frequency", "program": "Our DFT code, with our own scripts for combining those by Veithen, Gonze and Ghosez's formula", "known_error": "In our tests on ten bulk crystals with gaps over 1.5 eV in r²SCAN, a main entry was typically 16% from the measured one and 0.6 to 1.3 times it, but three or four times off against films of AlN and GaN, and other entries were rougher."}, "notes": ["r is in Voigt's notation, with x, y and z along a, b and c. Symmetry gives the entries that aren't listed, and all change sign in the inverted crystal.", "Each largest value is over all polarisations of the light and directions of the field. The field's sense, which isn't given, is the one that makes r positive, and its parts' signs follow that.", "A field E changes the refractive index n by −n³rE/2.", "The tests that give the known error had no compound of Pr.", "The remaining notes are on the crystal's structure and ground state.", "Pr is calculated as trivalent, with its 4f electrons held in the core, so their moment and levels are left out. Its PAW file is pslibrary's, regenerated with an added f projector that was set by agreement with VASP.", "The gap in r²SCAN is usually too narrow, but the 4f levels that are left out, above all Pr's and Tb's, can really lie inside a wide gap, and make the real one narrower still."], "values": {"largest_r_pm_per_V": 4.76, "largest_n3r_pm_per_V": 74.9, "largest_n3r_over_the_permittivity_along_the_field_pm_per_V": 4.83, "of_the_largest_r": {"light_polarised": "at θ = 49° from z and φ = 90° from x", "field": "at θ = 79° from z and φ = 90° from x", "electrons_part_pm_per_V": 2.25, "ions_part_pm_per_V": 2.51, "clamped_permittivity_along_the_field": 16.8, "vibrations_that_give_most": [{"frequency_cm-1": 95, "part_pm_per_V": 1.58, "kinetic_energy": "52% on S and 45% on Pr"}, {"frequency_cm-1": 273, "part_pm_per_V": 0.42, "kinetic_energy": "94% on S"}]}, "of_the_largest_n3r_over_the_permittivity": {"light_polarised": "along b", "field": "along c", "refractive_index": 2.51, "r_pm_per_V": 3.71, "electrons_part_pm_per_V": 2.21, "ions_part_pm_per_V": 1.49, "clamped_permittivity_along_the_field": 12.2, "vibrations_that_give_most": [{"frequency_cm-1": 212, "part_pm_per_V": 0.47, "kinetic_energy": "84% on S and 13% on Pr"}, {"frequency_cm-1": 172, "part_pm_per_V": -0.38, "kinetic_energy": "94% on S"}]}, "r_pm_per_V": {"r42": -4.72, "r23": -3.71, "r33": 2.79, "r51": -0.21, "r13": -0.09}, "electrons_parts_pm_per_V": {"r42": -2.24, "r23": -2.21, "r33": 1.97, "r51": 0.35, "r13": 0.38}, "ions_parts_pm_per_V": {"r42": -2.49, "r23": -1.49, "r33": 0.82, "r51": -0.56, "r13": -0.47}, "refractive_indices_for_light_polarised": {"along a": 2.39, "along b": 2.51, "along c": 2.498}}, "structure": {"cell": {"a": 7.676, "b": 6.034, "c": 8.99}, "sites": [["Pr", "4a", 0.1144, 0.0713, 0], ["B", "4a", 0.146, 0.5963, 0.1715], ["S", "4a", -0.0017, 0.4039, 0.5133], ["S", "4a", 0.1725, 0.8348, 0.2937], ["S", "4a", 0.2041, 0.8665, 0.7022]], "relaxed_in": "r²SCAN", "starting_structure": "a measured one from the Crystallography Open Database"}, "ground_state": {"method": "r²SCAN", "program": "our DFT code", "energy_above_hull_meV_per_atom": 0, "magnetic_order_without_4f_moments": "none"}, "notes_on_the_results": {"notes": ["The electrons' response keeps r²SCAN's own gap, which is about 2.8 eV on its k-mesh, though a mesh can miss the band edges. The cell is clamped, as above its acoustic resonances, so the part that a piezoelectric strain adds is left out.", "The product n³r is largest for about the same light and field as r."]}, "run_times": {"this_property": ["Our DFT code, r²SCAN DFPT Raman tensors and χ⁽²⁾ with their ground state (20 atoms, 36 k-points, 144-point k-mesh for the field's response in a reduced basis): 11 min on 16 vCPUs (AMD EPYC).", "Our DFT code, r²SCAN DFPT Γ-point phonons, permittivity and Born charges with their ground state (20 atoms, 54 k-points, 96-point k-mesh for the field's response in a reduced basis): 11 min on 16 vCPUs (AMD EPYC).", "Together these used 6.0 vCPU-hours."]}}